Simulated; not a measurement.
{"formula": "CuAsS2", "space_group": "Pnma", "property": "lattice thermal conductivity", "of": {"temperature_K": 300}, "method": {"name": "the phonons' Boltzmann equation with three-phonon, four-phonon and isotope scattering, and wave-like tunnelling between branches, on forces from r²SCAN+rVV10", "program": "The DFT code, phono3py 4.13 and FourPhonon 1.3, with our own scripts for the force constants", "known_error": "In our test of r²SCAN+rVV10 near 300 K on 14 crystals of layers or chains, and none of molecules, it was typically a factor of 1.4 from the measured value, and mostly too high."}, "notes": ["The crystal is taken as perfectly ordered, and any mixing of its elements on one kind of site, as in a solid solution, would usually lower the conductivity, and greatly if their masses differ widely.", "The conductivity is a mean over directions, for the perfect lattice as it is at 0 K, whether or not that survives to this temperature.", "The force constants were fitted to the forces in 86 randomly displaced supercells, with Born charges found by perturbation theory with r²SCAN.", "Across weak bonds the value is the least sure: in three layered crystals, other random supercells moved it by 11 to 24%, and the ratio of the best direction to the worst by up to 37%.", "The strongest bonds set the cubic forces' share, which says little of a loosely held atom.", "The carriers' medians are weighted by the heat that each mode carries, and that of the free path needn't be the product of the other two. These medians follow whichever modes still carry the heat, so more scattering can raise them.", "The carriers' speed along a direction is only its part that way, and the figures that name no direction are of the mean.", "Branches are counted from the lowest at each wavevector.", "The phonons' mesh has 405 wavevectors, and a listed mode's share of the heat is that of all its equivalent wavevectors together. The modes nearest Γ also stand for the longer waves that the mesh misses, so their shares, and those of the lowest frequencies, depend on the mesh.", "Tunnelling between branches is in the conductivity, and is left out of the shares of the heat and of the medians.", "An element's sites are numbered in the order in which the structure lists them.", "Wavevectors q are in the reciprocal axes of the conventional cell.", "The remaining notes are on the crystal's structure and ground state.", "r²SCAN+rVV10 puts Cu's and Ag's filled d levels too high, so such a compound's gap is typically 0.6 to 1.1 eV too narrow, and can close."], "caution": "Some of these results are doubtful; see the notes after them.", "structure": {"cell": {"a": 5.885, "b": 3.595, "c": 14.305}, "sites": [["Cu", "4c", 0.2448, 0.25, 0.1765], ["As", "4c", 0.2477, 0.25, 0.9298], ["S", "4c", 0.1208, 0.25, 0.5969], ["S", "4c", 0.3635, 0.25, 0.3265]], "relaxed_in": "r²SCAN+rVV10", "starting_structure": "a calculated one from the Alexandria database"}, "values": {"conductivity_W_per_m_K": 2.9, "conductivity_by_axis_W_per_m_K": {"a": 3.4, "b": 3.8, "c": 1.7}, "isotopically_pure_conductivity_W_per_m_K": 2.9, "conductivity_in_100_nm_grains_W_per_m_K": 2.0, "conductivity_by_axis_within_one_100_nm_grain_W_per_m_K": {"a": 2.1, "b": 2.8, "c": 1.0}, "frequency_below_which_heat_is_carried_in_100_nm_grains_cm-1": {"50%": 51, "90%": 111}, "percent_of_heat_by_the_lowest_three_branches_in_100_nm_grains": 50, "lattice_thermal_diffusivity_mm2_per_s": 1.5, "isochoric_heat_capacity_MJ_per_m3_K": 2.01, "heat_carriers": {"median_free_path_nm": 40, "median_speed_km_per_s": 2.2, "median_lifetime_ps": 17, "percent_of_heat_capacity_that_carries_half_the_heat": 0.65}, "heat_carriers_along_the_best_direction": {"median_speed_km_per_s": 1.7, "median_lifetime_ps": 12, "percent_of_heat_capacity_that_carries_half_the_heat": 0.76}, "heat_carriers_along_the_worst_direction": {"median_speed_km_per_s": 1.6, "median_lifetime_ps": 26, "percent_of_heat_capacity_that_carries_half_the_heat": 0.15}, "frequency_below_which_heat_is_carried_cm-1": {"50%": 41, "90%": 92}, "percent_of_heat_by_frequency_cm-1": {"0 to 20": 11, "20 to 40": 38, "40 to 60": 25, "60 to 80": 13, "80 to 100": 4, "100 to 120": 3, "120 to 140": 1, "over 140": 4}, "percent_of_heat_by_branch": {"1": 20, "2": 22, "3": 18, "4": 9, "5": 7, "6": 3, "7 to 48": 21}, "modes_that_carry_the_most_heat": [{"branch": 3, "at": "q = (1/9, 0, 0)", "equivalent_wavevectors": 2, "frequency_cm-1": 32, "speed_km_per_s": 4.9, "lifetime_ps": 55, "percent_of_heat": 5.3}, {"branch": 2, "at": "q = (1/9, 1/15, 1/3)", "equivalent_wavevectors": 8, "frequency_cm-1": 34, "speed_km_per_s": 2.8, "lifetime_ps": 33, "percent_of_heat": 3.6}, {"branch": 3, "at": "q = (0, 1/15, 0)", "equivalent_wavevectors": 2, "frequency_cm-1": 30, "speed_km_per_s": 4.6, "lifetime_ps": 36, "percent_of_heat": 3.0}, {"branch": 2, "at": "q = (1/9, 1/15, 0)", "equivalent_wavevectors": 4, "frequency_cm-1": 28, "speed_km_per_s": 3.0, "lifetime_ps": 40, "percent_of_heat": 2.7}, {"branch": 4, "at": "q = (1/9, 0, 1/3)", "equivalent_wavevectors": 4, "frequency_cm-1": 38, "speed_km_per_s": 2.9, "lifetime_ps": 30, "percent_of_heat": 2.1}, {"branch": 2, "at": "q = (0, 1/15, 0)", "equivalent_wavevectors": 2, "frequency_cm-1": 17, "speed_km_per_s": 2.7, "lifetime_ps": 73, "percent_of_heat": 2.1}, {"branch": 1, "at": "q = (0, 0, 1/3)", "equivalent_wavevectors": 2, "frequency_cm-1": 18, "speed_km_per_s": 2.2, "lifetime_ps": 79, "percent_of_heat": 2.1}, {"branch": 2, "at": "q = (0, 0, 1/3)", "equivalent_wavevectors": 2, "frequency_cm-1": 20, "speed_km_per_s": 2.3, "lifetime_ps": 66, "percent_of_heat": 2.0}], "heat_capacity_weighted_anharmonic_linewidth_percent_of_frequency": 4.2, "cubic_forces_at_classical_thermal_displacements_percent_of_harmonic": 21, "four_phonon_percent_of_heat_carrying_phonons_scattering": 9, "tunnelling_percent_of_conductivity": 6}, "ground_state": {"method": "r²SCAN+rVV10", "program": "dft", "energy_above_hull_meV_per_atom": 47, "magnetic_order": "none"}, "notes_on_the_results": {"notes": ["The conductivity would be 10% higher without four-phonon scattering, and unchanged in the relaxation-time approximation.", "Our own correction for the longest sound waves, which phono3py's mesh samples poorly, gives 15% of the conductivity.", "The grains' walls are taken to scatter every phonon. The conductivity in grains includes 0.18 W/(m K) of tunnelling, which was calculated again with the walls' scattering added to the modes' widths. The values by axis within one grain include tunnelling.", "Tunnelling isn't calculated again for the mean values without four-phonon scattering and with one isotope of each element, but is held at 0.18 W/(m K).", "By the fitted force constants, the lowest optical mode at Γ is 41 cm⁻¹, moving the atoms mostly along a, with 46% of its kinetic energy on Cu, 33% on S (20% on S2 and 13% on S1) and 21% on As; and the lowest mode of the waves that double the cell, at q = (0, 0, 1/2), is 26 cm⁻¹, moving the atoms mostly along a, with 35% of its kinetic energy on As, 33% on Cu and 32% on S (17% on S2 and 15% on S1). Under 40 cm⁻¹ the fit can be off by tens of cm⁻¹, and can hide a weak instability. A mode can be low because its atoms are heavy, so these shares needn't show which atom is held most loosely.", "At 300 K its phonons are strongly damped. Heat then also shifts their frequencies, which is left out, and can change the value by a third or more.", "A separate calculation of its harmonic spectrum, by frozen waves, found no imaginary mode at its own wavevectors."]}, "run_times": {"this_property": ["Drawing of randomly displaced supercells: 2 s on 4 vCPUs (AMD EPYC).", "r²SCAN+rVV10 single point, 90 runs: from 17 s (48 atoms, 24 k-points) to 1.8 min (80 atoms, 36 k-points) on 16 vCPUs (AMD EPYC), summing to 67 min.", "r²SCAN DFPT permittivity and Born charges with their ground state (16 atoms, 140 k-points, further k-points of its own for the field's response): 96 s on 16 vCPUs (AMD EPYC).", "phono3py and FourPhonon, phonon Boltzmann transport with three-phonon scattering and randomly sampled four-phonon processes, after a fit of force constants to given forces (16 atoms, 405 three-phonon q-points): 3.0 min on 16 vCPUs (Intel Xeon).", "Together these used 19 vCPU-hours."]}}